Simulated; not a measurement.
{"formula": "CdSiAsP", "space_group": "Cc", "property": "point defect", "of": {"defect": "Cd vacancy"}, "method": {"name": "r²SCAN supercell at one k-point, searched from several starting structures in PBEsol, corrected for its size, and set against HSE06's band edges", "program": "VASP 6.6.1, with our DFT code for the band edges and the permittivity, and pydefect 0.10.1 for the correction"}, "notes": ["Charges from +4 to −2 were calculated, in a supercell of 48 atoms whose images lie 10.6 Å apart. There, at one mean-value k-point, away from Γ, VASP relaxed 46 defect structures with PBEsol, and then, with r²SCAN, the best at each charge that the defect held. A relaxation stops, often at its first step in the second functional, once it is predicted to gain under 4 meV more in the first or 8 meV in the second, and that gain is counted. One that runs out of steps may have up to 50 meV left. The size correction (after Kumagai and Oba) uses a static permittivity of 12.5 to 13.2 by axis.", "The remaining notes are on the crystal's structure and ground state.", "The gap in r²SCAN is typically 20 to 30% too narrow, by our tests."], "caution": "Some of these results are doubtful; see the notes after them.", "structure": {"cell": {"a": 8.217, "b": 8.213, "c": 6.694, "beta": 127.05}, "sites": [["Cd", "4a", 0, 0.1332, 0], ["Si", "4a", 0.0128, 0.38, 0.5], ["As", "4a", 0.1545, 0.1443, 0.7493], ["P", "4a", 0.1121, 0.3991, 0.251]], "relaxed_in": "r²SCAN", "starting_structure": "a calculated one from the Open Quantum Materials Database"}, "values": {"host_band_gap_eV": 1.82, "stable_charges": [2, 0, -1, -2], "transition_levels": [{"charges": "+2/0", "above_valence_band_eV": 0.14, "below_conduction_band_eV": 1.67}, {"charges": "0/-1", "above_valence_band_eV": 0.18, "below_conduction_band_eV": 1.64}, {"charges": "-1/-2", "above_valence_band_eV": 0.21, "below_conduction_band_eV": 1.6}], "formation_energy_with_fermi_level_at_valence_band_top_eV": {"+4": 2.62, "+3": 2.5, "+2": 2.48, "+1": 2.92, "0": 2.77, "-1": 2.94, "-2": 3.16}, "formation_energy_with_fermi_level_in_mid_gap_eV": 1.34, "growth_for_these_energies": {"favours_the_defect": "most", "chemical_potentials_from_elements_at_0_K_eV": {"Cd": -0.48}, "in_equilibrium_with": ["solid CdSiAs₂ from the Materials Project", "solid SiAs₂ from the Materials Project"]}, "opposite_growth": {"chemical_potentials_from_elements_at_0_K_eV": {"Cd": -0.04}, "in_equilibrium_with": ["elemental Si", "solid CdSiAs₂ from the Materials Project", "solid Cd₃As₂ from the Materials Project"], "adds_to_formation_energy_eV": 0.43}, "unpaired_electrons": {"+2": 0, "0": 0, "-1": 1, "-2": 0}, "capture_of_a_carrier": {"charge_before": 2, "captures": "electron", "zero_phonon_line_eV": 1.37, "relaxation_energy_eV": 0.45, "mean_phonon_energy_meV": null, "huang_rhys_factor": null, "classical_barrier_to_nonradiative_capture_eV": null, "emission_peak_if_radiative_eV": 0.92, "emission_width_at_300_K_eV": 0.37}}, "ground_state": {"method": "r²SCAN", "program": "our DFT code", "energy_above_hull_meV_per_atom": 3, "magnetic_order": "none"}, "notes_on_the_results": {"notes": ["Aligned by the mean electrostatic potential, HSE06's valence-band top lies 0.24 eV below r²SCAN's, and its conduction-band bottom 0.11 eV above r²SCAN's, whose gap is 1.46 eV with the supercell's settings. Unless it is said below, a deep level stays put while those edges move, so its depth changes by that edge's shift.", "The level (+2/0) takes more than one electron at once (negative U), and there the charge +1 lies 0.30 eV higher. At a charge of −1 the hole has a wide orbital made of the band's own states, so that hole's energy is counted from the valence-band top, and moves with it from r²SCAN to HSE06.", "At a charge of −2, its 2 nearest P (at first 2.57 Å away) move about 0.15 Å inwards, and its 2 nearest As (at first 2.65 Å away) move about 0.25 Å inwards. At a charge of −1, with one unpaired electron and 45% of the atoms' spin on one P, its 2 nearest P (at first 2.57 Å away) move about 0.1 Å inwards, and its 2 nearest As (at first 2.65 Å away) move about 0.25 Å inwards. At a charge of 0, one As atom nearby moves 1.2 Å towards the site, and then has 1 Si at 2.44 Å, 1 As at 2.59 Å and 1 Cd at 2.66 Å. At a charge of +2, one As atom nearby moves 2.5 Å, into the empty site, and then has 2 P at 2.39 to 2.50 Å and 1 As at 2.56 Å.", "At a charge of +4 it or the atoms near it can rearrange, but the best such structure that was found misses being stable by 0.14 eV where it comes nearest: one As atom nearby moves 2.5 Å, into the empty site, and then has 2 P at 2.37 to 2.48 Å and 1 As at 2.56 Å.", "These energies put the crystal 3 meV per atom above its competing phases of other formulas, which is within the functional's error, so it is taken as level with them, which narrows the chemical potentials' range or fixes them.", "At a charge of +2 the defect can capture an electron from the conduction-band bottom, which frees 1.37 eV. The atoms then rearrange, by 22.9 amu^½ Å in mass-weighted distance, and give 0.45 eV to phonons, so the emission peaks at 0.92 eV. Of that relaxation, 0.08 eV is the correction for the cell's size, mostly for the ions' polarisation beyond it. The motion and its forces are only those within the cell. An atom moves by 1.5 Å or more, so that distance is too long if a like site lies nearer. By the forces that set off that motion, the phonons' mean energy is 18 meV, and so the Huang–Rhys factor is 25. That makes the band 0.21 eV wide at half its height in the cold, and 0.37 eV at 300 K. The two states' parabolas cross 0.47 eV up, which is the classical barrier to capture without light. Any error in HSE06's gap passes into these energies. This capture is at the level (+2/+1), 0.44 eV above the valence-band top and 1.37 eV below the conduction-band bottom. That isn't among the levels above, since the state at a charge of +1 misses being stable by 0.30 eV where it comes nearest. In that state, with one unpaired electron and 57% of the atoms' spin on one P and one As, one As atom nearby moves 1.2 Å towards the site, and then has 1 Si at 2.47 Å, 1 As at 2.56 Å and 1 Cd at 2.72 Å. One pair of parabolas doesn't describe so long a move, so the phonons' energy, the Huang–Rhys factor and the barrier can't be trusted. In our tests in GaN, this method's emission peaks were 0.15 to 0.9 eV too low.", "At a charge of 0 or above, the vacancy's holes can bond the anions around it in many ways. So further starting structures brought those anions together, or moved one towards the empty site. The most promising new structures, if any, were also relaxed in r²SCAN, and count where it finds them clearly lower. A still lower one isn't ruled out. That near the valence-band top, and at so high a charge, (+2/0) may not lie in the gap at all, given the error of the correction for the cell's size.", "With the Fermi level less than 0.24 eV below the conduction-band bottom its energy is below zero, so it would form until it had pushed the Fermi level back.", "At a charge of +3, where it isn't stable, the last carriers may be the band's own, which only so small a cell holds near the defect. The level (+2/0) lies inside r²SCAN's own valence band, and would leave the gap if it moved with that edge to HSE06's. The charge −1 is stable by only 0.02 eV, which is within this method's error, so it may not be stable at all. At a charge of +2 it has in effect become As on Cd's site beside a vacancy of As. No barrier to that change was calculated, so a plain vacancy may persist, with other levels. Only the nearest neighbours are listed, so longer bonds may be left out."], "on_the_method": {"known_error": "This sort of defect wasn't checked systematically, but donors' levels deeper than 0.1 eV were 0.4 eV from measured ones on average, and anion vacancies' 0.6 eV; formation energies were 0.5 eV off for Schottky and Frenkel pairs, nearly all in halides, and a like calculation of neutral oxygen vacancies was 0.8 eV off."}}, "run_times": {"this_property": ["Our DFT code, r²SCAN single point (8 atoms, 60 k-points): 10 s on 4 vCPUs (AMD EPYC).", "Our DFT code, HSE06 single point with band energies (8 atoms, 80 k-points, bands at 4 k-points): 86 s on 16 vCPUs (AMD EPYC).", "Our DFT code, r²SCAN single point with band energies (8 atoms, 5×5×5 k-mesh, bands at 4 k-points): 13 s on 4 vCPUs (AMD EPYC).", "Our DFT code, r²SCAN DFPT Γ-point phonons, permittivity and Born charges with their ground state (8 atoms, 128 k-points, further k-points of its own for the field's response): 90 s on 16 vCPUs (AMD EPYC).", "pydefect, finite-size charge corrections, 42 runs: 2 to 3 s each on 4 vCPUs, summing to 92 s.", "Its runs, timed or not, include those on the perfect crystal, and any on an element, but not those behind its hull of competing phases."]}}